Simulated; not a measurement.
{"formula": "K4HCl3", "space_group": "Cmmm", "property": "refractive index and optical absorption", "method": {"name": "r²SCAN+rVV10 by independent particles, moved to HSE06's gap, without excitons, local fields, phonons or spin–orbit coupling", "program": "dft", "known_error": "In our tests on 54 crystals with direct gaps over 1.2 eV, it missed the refractive index measured below the gap by 3% on average, while Abbe numbers were about a quarter too high, and absorption near the edge was often only half the measured."}, "notes": ["The onsets rest on HSE06's gap, which is too narrow in such halides, and leave out excitons, which lower a real edge and so take back part of that error. In our tests on five, that gap lay from 1.5 eV under the measured edge of absorption to 0.3 above it.", "Coordinates of k are in the reciprocal axes of the conventional cell.", "The remaining notes are on the crystal's structure and ground state.", "The gap in r²SCAN+rVV10 is typically 20 to 30% too narrow, by our tests."], "structure": {"cell": {"a": 8.683, "b": 12.26, "c": 4.333}, "sites": [["K", "4g", 0.2624, 0, 0], ["K", "4j", 0, 0.2572, 0.5], ["H", "2c", 0.5, 0, 0.5], ["Cl", "2d", 0, 0, 0.5], ["Cl", "4e", 0.25, 0.25, 0]], "relaxed_in": "r²SCAN+rVV10", "starting_structure": "a calculated one from the Alexandria database"}, "values": {"refractive_index_at_long_wavelengths": 1.55, "electronic_permittivity": 2.41, "refractive_index_at_589_nm": 1.57, "refractive_index_at_589_nm_by_polarisation": {"along a": 1.57, "along b": 1.57, "along c": 1.58}, "birefringence_at_long_wavelengths": 0.001, "birefringence_at_589_nm": 0.002, "abbe_number": 36, "onset_of_direct_absorption_at_1_per_μm_eV": 5.31, "onset_above_band_gap_eV": 0.19, "onset_of_direct_absorption_at_10_per_μm_eV": 5.46, "direct_absorption_at_589_nm_per_μm": 0, "efficiency_of_an_ideal_solar_cell_0.5_μm_thick_by_direct_absorption_percent": 0.0}, "ground_state": {"method": "r²SCAN+rVV10", "program": "dft", "energy_above_hull_meV_per_atom": 15, "magnetic_order": "none"}, "notes_on_the_results": {"notes": ["Every transition is moved up by 0.69 eV, which makes the least direct gap 5.31 eV, as in HSE06. The band gap in HSE06 is 5.12 eV, and without phonons nothing is absorbed between the two.", "The transition across r²SCAN+rVV10's least direct gap, at the zone-boundary point k = (0, 0, 0.5), is allowed: its Kane energy 2|p|²/m is 1.58 eV, as a mean over polarisations (0.00 along a, 0.00 along b and 4.8 along c).", "Some polarisation reaches 1 per μm at 5.31 eV, and at 5.41 eV all of them do, a spread of 0.11 eV. By axis, it is first reached at 5.40 eV along a, 5.41 eV along b and 5.31 eV along c.", "Up to 12 eV, the mean ε₂, smoothed by 0.1 eV, has peaks of 1.7 at 5.7 eV, 1.3 at 6.4 eV, 2.7 at 8.8 eV and 2.7 at 9.4 eV."]}, "run_times": {"this_property": ["HSE06 single point with band energies (8 atoms, 45 k-points, bands at 7 k-points): 5 s on 16 vCPUs (AMD EPYC).", "r²SCAN+rVV10 single point with independent-particle optics (8 atoms, 80 k-points, 20-point k-mesh for the optics, 71 bands, k·p interpolation between the k-points): 28 s on 4 vCPUs (Intel Xeon).", "r²SCAN+rVV10 single point with independent-particle optics (8 atoms, 80 k-points, 1 k-point for the optics, 23 empty bands): 17 s on 4 vCPUs (Intel Xeon).", "Together these used 4.3 vCPU-minutes."]}}